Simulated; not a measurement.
{"formula": "La2Th2O7", "space_group": "P-4m2", "property": "band gap", "method": {"name": "HSE06, without phonons or spin–orbit coupling, but for the values that name the coupling", "program": "dft", "known_error": "In our tests on crystals other than halides to which it gave 4 to 6 eV, HSE06 missed 14 measured band gaps by 0.4 eV on average, nearly always too narrow, and 28 edges of absorption by as much, either way."}, "notes": ["The change that spin–orbit coupling makes to the gap is from HSE06 made self-consistent with it."], "caution": "The crystal's structure or ground state is in some doubt; see the notes after the results.", "values": {"band_gap_eV": 4.21, "gap_type": "indirect", "valence_top_at": "X", "conduction_bottom_at": "Γ", "least_direct_gap_eV": 4.25, "least_direct_gap_at": "Γ", "band_gap_with_spin_orbit_eV": 4.16, "least_direct_gap_with_spin_orbit_eV": 4.2}, "structure": {"cell": {"a": 3.977, "c": 11.427}, "sites": [["La", "2g", 0, 0.5, 0.3579], ["Th", "2g", 0, 0.5, 0.8776], ["O", "1a", 0, 0, 0], ["O", "1b", 0.5, 0.5, 0], ["O", "1c", 0.5, 0.5, 0.5], ["O", "2e", 0, 0, 0.2529], ["O", "2f", 0.5, 0.5, 0.237]], "relaxed_in": "r²SCAN", "starting_structure": "a calculated one from the Materials Project"}, "ground_state": {"method": "r²SCAN", "program": "dft", "energy_above_hull_meV_per_atom": 61, "band_gap_eV": 3.22, "band_gap_with_spin_orbit_eV": 3.18, "magnetic_order": "none"}, "notes_on_the_results": {"notes": ["The remaining notes are on the crystal's structure and ground state.", "Learned potentials relaxed some other structures of this formula and put them higher, and DFT didn't calculate them, so one may still be lower."]}, "run_times": {"this_property": ["HSE06 single point with band energies, 2 runs (11 atoms): 11 s (18 k-points, bands at 2 k-points) and 22 s (36 k-points, bands at 4 k-points) on 16 vCPUs (Intel Xeon).", "HSE06+SOC single point with band energies (11 atoms, 18 k-points, bands at 2 k-points): 48 s on 16 vCPUs (Intel Xeon).", "Together these used 22 vCPU-minutes."]}}